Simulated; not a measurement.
{"formula": "ZnIn2Te3Se", "space_group": "P1", "property": "electronic permittivity and Born charges", "method": {"name": "HSE06 perturbation theory, with the ions held, on the structure from r²SCAN+rVV10", "program": "dft", "known_error": "In our tests of HSE06 on 19 crystals without moments, the electronic permittivity was typically 2% from the measured one, and at worst 35% too low."}, "notes": ["The indices and the reflectance, at normal incidence, hold well below the gap and above the vibrations, and the polarisability is by Clausius and Mossotti's relation. A single permittivity is a mean over directions, and the single index and the reflectance follow from the mean electronic permittivity. The principal indices are listed lowest first, and the birefringence is their spread.", "Tensors have x along a and y in the plane of a and b, and a Born tensor is that of the atom at its site's listed position, with a row for each direction of the field. An element's sites are numbered in the structure's order.", "The structure's stability wasn't tested in HSE06.", "The values leave out spin–orbit coupling.", "The remaining notes are on the crystal's structure and ground state.", "The gap in r²SCAN+rVV10 is typically 20 to 30% too narrow, by our tests.", "With spin–orbit coupling a gap in r²SCAN+rVV10 is usually too narrow, so it needn't be nearer the real one than the gap without."], "caution": "Some of these results are doubtful; see the notes after them.", "structure": {"cell": {"a": 6.047, "b": 6.06, "c": 7.409, "alpha": 65.96, "beta": 65.98, "gamma": 89.43}, "sites": [["Zn", "1a", 0, 0, 0], ["In", "1a", 0.2355, 0.7572, 0.4841], ["In", "1a", 0.4818, 0.5195, 0.9975], ["Te", "1a", 0.393, 0.3567, 0.7263], ["Te", "1a", 0.6425, 0.1416, 0.2621], ["Te", "1a", 0.8585, 0.9348, 0.7283], ["Se", "1a", 0.0877, 0.6283, 0.247]], "relaxed_in": "r²SCAN+rVV10", "starting_structure": "a calculated one from the Open Quantum Materials Database"}, "values": {"electronic_permittivity": 7.9, "refractive_index": 2.81, "principal_refractive_indices": [2.753, 2.831, 2.846], "birefringence": 0.093, "reflectance_below_the_gap": 0.226, "electronic_polarisability_Å3_per_formula_unit": 37.0, "electronic_permittivity_tensor": [[7.91, -0.17, 0.14], [-0.17, 7.94, 0.16], [0.14, 0.16, 7.84]], "born_charges_e": [{"site": "Zn", "mean": 2.1, "tensor": [[2.19, -0.46, 0.04], [0.43, 2.13, 0], [-0.04, 0.04, 1.98]]}, {"site": "In1", "mean": 2.79, "tensor": [[2.59, -0.25, 0], [0.21, 2.61, 0.01], [0.01, -0.02, 3.16]]}, {"site": "In2", "mean": 2.79, "tensor": [[2.78, 0.61, 0.02], [-0.59, 2.89, 0.01], [0.03, -0.07, 2.68]]}, {"site": "Te1", "mean": -1.79, "tensor": [[-1.86, -0.46, -0.49], [-0.47, -1.69, 0.61], [-0.35, 0.38, -1.81]]}, {"site": "Te2", "mean": -1.78, "tensor": [[-1.67, 0.49, 0.34], [0.47, -1.87, 0.26], [0.44, 0.39, -1.79]]}, {"site": "Te3", "mean": -1.83, "tensor": [[-1.87, -0.41, 0.53], [-0.5, -1.74, -0.39], [0.28, -0.25, -1.88]]}, {"site": "Se", "mean": -2.28, "tensor": [[-2.17, 0.48, -0.44], [0.45, -2.34, -0.49], [-0.37, -0.48, -2.35]]}]}, "ground_state": {"method": "r²SCAN+rVV10", "program": "dft", "energy_above_hull_meV_per_atom": 9, "magnetic_order": "none"}, "notes_on_the_results": {"notes": ["Where the gap without exact exchange is narrow or closed, as it is here, HSE06's electronic permittivity can be far off."]}, "run_times": {"this_property": ["HSE06 single point (7 atoms, 45 k-points): 24 s on 16 vCPUs (AMD EPYC).", "HSE06 DFPT permittivity and Born charges with their ground state (7 atoms, 45 k-points, 288-point k-mesh for the field's response in a reduced basis, 640-point k-mesh for the sum of the electric susceptibility, 2×2×2 k-mesh for the exact exchange in that response): 20 min on 32 vCPUs (AMD EPYC).", "Together these used 11 vCPU-hours."]}}